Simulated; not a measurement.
{"formula": "In2SiF6", "space_group": "P-3m1", "property": "band gap under pressure", "method": {"name": "r²SCAN, from cells of slightly less and more volume with the shape and atoms relaxed, at 0 K", "program": "dft", "known_error": "In our tests of r²SCAN on nine mostly stiff crystals without moments, the gap's dE/d ln V was on average 1.0 eV from the measured one and its dE/dP 7 meV per GPa, though a soft crystal's error per GPa can be many times that."}, "notes": ["The remaining notes are on the crystal's structure and ground state.", "The gap of a halide in r²SCAN is typically 25 to 35% too narrow, by our tests."], "caution": "Some of these results are doubtful; see the notes after them.", "values": {"gap_slope_with_pressure_meV_per_GPa": -120, "gap_slope_with_log_volume_eV": 2.6, "least_direct_gap_slope_with_log_volume_eV": 0.46, "hydrostatic_bulk_modulus_GPa": 21.7}, "structure": {"cell": {"a": 5.684, "c": 4.976}, "sites": [["In", "2d", "1/3", "2/3", 0.2963], ["Si", "1a", 0, 0, 0], ["F", "6i", 0.1419, 0.8581, 0.8057]], "relaxed_in": "r²SCAN", "starting_structure": "a calculated one from the Alexandria database"}, "ground_state": {"method": "r²SCAN", "program": "dft", "energy_above_hull_meV_per_atom": 19, "band_gap_eV": 4.23, "magnetic_order": "none"}, "notes_on_the_results": {"notes": ["With 2% less and more volume (steps of 0.02 in ln V), and the shape and atoms relaxed, the pressure changes by +0.48 and −0.39 GPa, which is a bulk modulus of 21.7 GPa. Each 1% of volume changes a by 0.08% and c by 0.84%.", "The r²SCAN gap changes by −51 meV when squeezed and by +54 meV when stretched, so dE/d ln V is 2.60 eV and dE/dP is −120.1 meV per GPa.", "The least direct gap changes by −9 meV when squeezed and by +10 meV when stretched, so its dE/d ln V is 0.46 eV and its dE/dP is −21.1 meV per GPa.", "A small strain leads to a lower energy, so the structure may be unstable, and these results are for it with its symmetry kept.", "A slope of under 1 eV in the volume is within the method's error, so even its sign is unsure.", "The remaining notes are on the crystal's structure and ground state.", "The crystal lies 19 meV per atom above another structure of this formula, one built by analogy with a form of In₂TiF₆, in space group Fmmm."]}, "run_times": {"this_property": ["r²SCAN relaxation in a fixed cell, 5 runs (9 atoms, 384 k-points): from 6 s (1 step) to 9 s (3 steps) on 16 vCPUs (Intel Xeon), summing to 36 s.", "r²SCAN single point with band energies, 3 runs (9 atoms, 80 k-points, bands at 55 k-points): 10 to 11 s each on 4 vCPUs (Intel Xeon), summing to 31 s.", "Together these used 12 vCPU-minutes."]}}